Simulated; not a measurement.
{"property": "formation energy and charge levels of a defect in a 2D semiconductor or insulator", "host": "monolayer WSSe (Janus 2H)", "formula": "WSSe", "defect": "an adatom of Cu on the S face", "symbol": "Cu_ad", "series": ["Adatoms on the S face, in monolayer WSSe, with what is put in changing", "Monolayers with Cu as an adatom, with the host changing"], "method": "Plane-wave PAW DFT in our DFT code, on a free-standing monolayer that repeats only in its plane, with no symmetry and no vibrations. r²SCAN+rVV10 made 76 rough relaxations in a cell of 48 sites at one k-point, from different sites, remade bonds, random moves and net spins, and from the lowest neutral shapes among 120 relaxations in a learned potential. The search had no starts from the learned potential PET-MAD. In 3,051 other cases its starts gave a neutral form over 0.1 eV (4% of a typical gap) below the other first starts' in 1.0%, and such a form of another defect in 2.4%. That test covered only neutral states. r²SCAN+rVV10 relaxed the lowest few at each charge in the main cell of 108 sites at Γ, and HSE06, which has no dispersion here, relaxed the lowest few of those, and each charge's shape at the next. r²SCAN+rVV10 also tried HSE06's lowest. rev-vdW-DF2 relaxed only r²SCAN+rVV10's lowest, or failing that HSE06's. Each of these three functionals has its own lattice, which is held. Forces were brought under 0.025 eV/Å. The charges from −2 to +2 were tried. The screened hybrid is a single point on HSE06's structure. It is r²SCAN with a share of exact exchange that follows the sheet's calculated screening, from 7% at short range to 100% at long range. Spin–orbit coupling is only in the values that name it, which are single points with any moment along the normal. Each listed charge's lowest state in the main cell was tested by our DFT code's search for lower electronic states. A charged cell is corrected to a lone defect by our own form of the dielectric-slab correction (after Komsa and others, Phys. Rev. X 4, 031044), with r²SCAN+rVV10's static polarisabilities and the far atoms' potentials. The large cell has 243 sites.", "lab_check_and_known_error": "This kind missed its lab check for levels, sites and ionisation energies, and passed it for the type of doping. The levels were measured by tunnelling in Mo and W dichalcogenides on substrates, while these sheets are free, and are themselves uncertain by 0.1 to 0.35 eV. With spin–orbit shifts added, HSE06's one-electron levels missed 21 measured depths by 0.30 eV on average (14% of the gap, against a mark of 10%), mostly by being shallower, and ordered 87% of clearly different pairs rightly. Its charge transition levels missed 12 by 0.29 eV (15%), the screened hybrid's by 0.27 (14%), and both ordered only 55% rightly. HSE06 had the measured type of doping in 24 of 26 cases, and the site, shape or spin in 10 of 14, some of them measured on thicker crystals, and two hosts' ionisation energies missed by 3% on average. Before doubtful measurements were set aside those were 25 of 29, 10 of 15 and, for three hosts, 6%. No formation energy was checked against a measurement. In r²SCAN+rVV10, and mostly in Mo and W dichalcogenides, a cell about twice as large moved formation energies and levels by 0.02 eV on average (under 1% of the mean energy or gap), though a shallow carrier's can move by 0.2. In that functional VASP repeated 49 formation energies to 0.02 eV on average (0.7% of their mean size), and 99 levels to under 0.01 eV (0.3% of the gap). In 59 cases from across this kind, a search with three times the starts found an HSE06 state that was over 0.1 eV lower (4% of a typical gap) at 10 of 195 charges, by up to 0.85 eV, though at none in a Mo or W dichalcogenide.", "definitions": "A defect counts as named while its guests stay near their sites and no other atom leaves its own by most of a bond. Other defects of the same atoms, such as swaps, weren't searched in full. Charge transition levels are thermodynamic, between the lowest shapes and spins found at each charge, and include the weakly screened energy of charging a sheet in vacuum. Of the band gaps, only the screened hybrid's and G₀W₀'s have that energy too, so a level just beyond another method's edge (a negative depth) can be inside a free sheet's gap. The screened hybrid's depths can be a few tenths of an eV too large, as its gap is mostly wider than G₀W₀'s and lacks spin–orbit coupling. A substrate or a dielectric would narrow the gap, and make donors and acceptors shallower. A carrier spreads over the cell if its mean weight on the outer half of the atoms is over 60% of that on all. A charge that is only such a carrier isn't counted, and a method that doesn't hold a charge has no value for its levels. A defect that is positive at mid-gap acts as a donor, and one that is negative as an acceptor, while a neutral one may still be a deep trap. There two charges are given where a level lies within 0.1 eV, and a neutral defect's spread carrier counts as given up. The screening length is 2π times the in-plane polarisability. One-electron levels are Kohn–Sham eigenvalues above that method's valence band, aligned by the far atoms with no charge correction. They're among the ten bands on either side of the last filled one, less those that spread over the cell. Without spin or spin–orbit coupling each holds two electrons. HSE06's solid reservoirs have r²SCAN+rVV10's cells, which are scaled to its own minimum unless they hold layers, chains or molecules. In a limit that is rich in one of the host's elements, the monolayer sets the other's, and no further compound is considered. A method in which the monolayer is unstable against its elements has no such limits. Heights count from the bent sheet, and nearest atoms are in Å from the defect's middle, with z along the normal. Moments are Hirshfeld's. A small v is a vacancy.", "notes": ["Cu_ad(-1) is counted, in r²SCAN+rVV10 and the runs that start from it, with another shape. There: One Cu lies 1.29 Å beyond the sheet's outer plane of atoms, in line with a site of W along the normal, with 3 S at 2.26 Å and 1 W at 2.83 Å.", "At the charge +2, r²SCAN+rVV10 didn't hold a further hole at the defect.", "At the charge -2, r²SCAN+rVV10 didn't hold a further electron at the defect."], "host_values": {"vacuum": "Energies count from the mean of the two faces' vacuum levels. In HSE06 that of the S face, at positive z, lies 0.74 eV above the Se face's.", "lattice_constants_Å": {"HSE06": [3.222], "r²SCAN+rVV10": [3.234], "rev-vdW-DF2": [3.238]}, "bonds_in_HSE06_Å": {"W–S": [2.41], "W–Se": [2.52]}, "band_gap_eV": {"HSE06": 2.24, "screened hybrid": 2.76, "r²SCAN+rVV10": 1.85, "rev-vdW-DF2": 1.74, "r²SCAN+rVV10 with spin–orbit coupling": 1.58, "G₀W₀ from r²SCAN, on HSE06's structure": 2.54}, "valence_band_from_the_vacuum_eV": {"HSE06": -5.82, "screened hybrid": -6.12, "r²SCAN+rVV10": -5.67, "rev-vdW-DF2": -5.64, "r²SCAN+rVV10 with spin–orbit coupling": -5.43}, "static_screening_length_in_r²SCAN+rVV10_Å": 41.2, "formation_energy_eV_per_formula_unit": {"HSE06": -2.31, "r²SCAN+rVV10": -2.05, "rev-vdW-DF2": -1.95}}, "formation_energy_when_neutral_eV": {"from fcc Cu": {"HSE06": 2.35, "r²SCAN+rVV10": 2.58, "rev-vdW-DF2": 2.37, "r²SCAN+rVV10 in the large cell": 2.58}}, "energy_released_as_the_free_neutral_atom_joins_the_sheet_eV": {"HSE06": 0.73, "r²SCAN+rVV10": 1.56, "rev-vdW-DF2": 1.23, "r²SCAN+rVV10 in the large cell": 1.55}, "charge_with_the_Fermi_level_at_mid_gap": {"HSE06": "+1", "screened hybrid": "+1", "r²SCAN+rVV10": "+1", "rev-vdW-DF2": "+1"}, "charges_stable_within_the_gap": {"HSE06": [1, 0], "screened hybrid": [1, 0]}, "charge_transition_levels": [{"transition": "(+1/0)", "from_the_vacuum_eV": {"HSE06": -4.21, "screened hybrid": -4.32, "r²SCAN+rVV10": -4.39, "rev-vdW-DF2": -4.59, "r²SCAN+rVV10 with spin–orbit coupling": -4.41, "r²SCAN+rVV10 in the large cell": -4.38}, "above_the_valence_band_eV": {"HSE06": 1.6, "screened hybrid": 1.79, "r²SCAN+rVV10": 1.27, "rev-vdW-DF2": 1.05, "r²SCAN+rVV10 with spin–orbit coupling": 1.02, "r²SCAN+rVV10 in the large cell": 1.29}, "below_the_conduction_band_eV": {"HSE06": 0.63, "screened hybrid": 0.97, "r²SCAN+rVV10": 0.58, "rev-vdW-DF2": 0.7, "r²SCAN+rVV10 with spin–orbit coupling": 0.56, "r²SCAN+rVV10 in the large cell": 0.57}}, {"transition": "(0/-1)", "caution": "Some of these results are doubtful; see the notes after them.", "from_the_vacuum_eV": {"HSE06": -3.28, "screened hybrid": -3.28, "r²SCAN+rVV10": -3.47, "rev-vdW-DF2": -3.69, "r²SCAN+rVV10 with spin–orbit coupling": -3.5, "r²SCAN+rVV10 in the large cell": -3.47}, "above_the_valence_band_eV": {"HSE06": 2.54, "screened hybrid": 2.84, "r²SCAN+rVV10": 2.2, "rev-vdW-DF2": 1.95, "r²SCAN+rVV10 with spin–orbit coupling": 1.93, "r²SCAN+rVV10 in the large cell": 2.19}, "below_the_conduction_band_eV": {"HSE06": -0.3, "screened hybrid": -0.08, "r²SCAN+rVV10": -0.35, "rev-vdW-DF2": -0.21, "r²SCAN+rVV10 with spin–orbit coupling": -0.35, "r²SCAN+rVV10 in the large cell": -0.34}, "notes_on_the_results": {"caution": ["At the charge -1, r²SCAN+rVV10 has another shape or spin than HSE06, and rev-vdW-DF2 starts from that. At the charge -1 the carrier is lower when spread over the cell in HSE06, where a higher state that holds it is counted."]}}], "agreement_of_the_methods": "HSE06, r²SCAN+rVV10 and rev-vdW-DF2 agree on the sign of the formation energy from the elements, and span 0.23 eV, or 9% of the largest. HSE06, screened hybrid, r²SCAN+rVV10 and rev-vdW-DF2 agree on its charge at mid-gap. From the vacuum, the 4 functionals' (+1/0) levels span 0.38 eV, or 17% of HSE06's gap. From the vacuum, the 4 functionals' (0/-1) levels span 0.41 eV, or 18% of HSE06's gap.", "states": [{"charge": 1, "method": "HSE06", "net_spin_μB": 0, "structure": "One Cu lies 1.24 Å beyond the sheet's outer plane of atoms, in line with a site of W along the normal, with 3 S at 2.28 Å and 1 W at 2.76 Å.", "Bader_charges_e": ["Cu +0.59"], "one_electron_levels_in_the_gap_eV": {"HSE06": ["2.10: empty, 42% on W, 22% on Cu, 18% on S, 18% on Se"], "r²SCAN+rVV10 with spin–orbit coupling": ["1.42 (×2): empty"]}, "charge_correction_eV": 0.85, "nearest_atoms": ["Cu 0.00 0.00 2.88", "S 0.00 1.92 1.65", "S 1.67 -0.96 1.65", "S -1.67 -0.96 1.65", "W 0.00 0.00 0.12"]}, {"charge": 0, "method": "HSE06", "net_spin_μB": 1, "structure": "One Cu lies 1.35 Å beyond the sheet's outer plane of atoms, in line with a site of W along the normal, with 3 S at 2.31 Å and 1 W at 2.87 Å.", "largest_moments_μB": ["Cu 0.26", "W 0.22"], "Bader_charges_e": ["Cu +0.41"], "one_electron_levels_in_the_gap_eV": {"HSE06": ["1.86: up, filled, 41% on W, 25% on Cu, 18% on S, 16% on Se"], "r²SCAN+rVV10 with spin–orbit coupling": ["1.36: filled"]}, "nearest_atoms": ["Cu 0.00 0.00 2.98", "S 1.64 -0.95 1.66", "S 0.00 1.90 1.66", "S -1.64 -0.95 1.66", "W 0.00 0.00 0.10"], "next_states_found": [{"higher_by_eV": {"HSE06": 0.11}, "net_spin_μB": 1, "structure": "One Cu lies 1.60 Å beyond the sheet's outer plane of atoms, in a hollow, with 3 S at 2.42 Å."}]}, {"charge": -1, "method": "HSE06", "net_spin_μB": 0, "structure": "One Cu lies 1.66 Å beyond the sheet's outer plane of atoms, in a hollow, with 3 S at 2.43 Å.", "Bader_charges_e": ["Cu +0.23"], "one_electron_levels_in_the_gap_eV": {"HSE06": ["1.90: filled, 39% on W, 23% on Cu, 21% on S, 17% on Se"], "r²SCAN+rVV10 with spin–orbit coupling": ["1.45 (×2): filled"]}, "charge_correction_eV": 0.75, "nearest_atoms": ["Cu 0.00 0.00 3.29", "S 1.58 0.91 1.67", "S -1.58 0.91 1.67", "S 0.00 -1.82 1.67", "W 0.00 1.84 0.11", "W 1.59 -0.92 0.10", "W -1.59 -0.92 0.10"], "next_states_found": [{"higher_by_eV": {"HSE06": 0.0}, "net_spin_μB": 0, "structure": "One Cu lies 1.49 Å beyond the sheet's outer plane of atoms, in line with a site of W along the normal, with 3 S at 2.35 Å and 1 W at 3.03 Å."}]}], "lowest_neutral_shapes_of_the_search": [{"method": "r²SCAN+rVV10, roughly, in the small cell", "above_the_lowest_eV": 0.0, "net_spin_μB": 1, "structure": "One Cu lies 1.23 Å beyond the sheet's outer plane of atoms, in line with a site of W along the normal, with 3 S at 2.25 Å and 1 W at 2.76 Å."}, {"method": "r²SCAN+rVV10, roughly, in the small cell", "above_the_lowest_eV": 0.19, "net_spin_μB": 1, "structure": "One Cu lies 1.39 Å beyond the sheet's outer plane of atoms, in a hollow, with 3 S at 2.31 Å and 3 W at 3.46 Å."}, {"method": "r²SCAN+rVV10, roughly, in the small cell", "above_the_lowest_eV": 0.54, "net_spin_μB": 1, "structure": "One Cu lies 2.12 Å beyond the sheet's outer plane of atoms, in line with a site of S along the normal, with 1 S at 2.14 Å."}], "run_times": ["r²SCAN+rVV10 single point in our DFT code (48 atoms): 16 s on 4 vCPUs (AMD EPYC).", "r²SCAN+rVV10 rough relaxations of the search, up to eight in turn, in our DFT code, 14 runs (49 atoms): 197 to 6,913 s each on 4 vCPUs (AMD EPYC 9755).", "relaxations with a learned potential, and not DFT (49 atoms): 5 s on one shared H100.", "r²SCAN+rVV10 single point in our DFT code, 5 runs (108 to 109 atoms): 33 to 174 s each on 16 vCPUs (AMD EPYC, AMD EPYC 9755).", "r²SCAN+rVV10 relaxation in our DFT code, 10 runs (109 atoms): 131 to 881 s each on 16 vCPUs (AMD EPYC 9755).", "HSE06 single point in our DFT code (108 atoms): 14 s on one H200.", "HSE06 relaxation in our DFT code, 7 runs (109 atoms): 14 to 29 s each on one H100.", "HSE06 search for a lower electronic state in our DFT code, 4 runs (109 atoms): 39 to 63 s each on one H100.", "r²SCAN+rVV10 search for a lower electronic state in our DFT code, 4 runs (109 atoms): 468 to 1,433 s each on 16 vCPUs (AMD EPYC 9755).", "screened hybrid single point in our DFT code (108 atoms): 34 s on one H200.", "screened hybrid single point with a search for a lower electronic state in our DFT code, 3 runs (109 atoms): 41 to 96 s each on one H100.", "rev-vdW-DF2 single point in our DFT code (108 atoms): 26 s on 16 vCPUs (AMD EPYC).", "rev-vdW-DF2 relaxation with a search for a lower electronic state in our DFT code, 3 runs (109 atoms): 120 to 382 s each on 16 vCPUs (AMD EPYC 9755).", "r²SCAN+rVV10 spin–orbit single point in our DFT code (108 atoms): 15 s on one H200.", "r²SCAN+rVV10 spin–orbit single point with a search for a lower electronic state in our DFT code, 3 runs (109 atoms): 19 to 43 s each on one H100.", "r²SCAN+rVV10 single point in our DFT code (243 atoms): 15 s on one H200.", "r²SCAN+rVV10 relaxation in our DFT code, 3 runs (244 atoms): 18 to 26 s each on one H100."]}